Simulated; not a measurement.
{"formula": "AgHg2AlS4", "space_group": "I-42m", "property": "dielectric response", "method": {"name": "r²SCAN perturbation theory, at 0 K", "program": "dft"}, "notes": ["In our tests on crystals that have gaps under 1.5 eV and no Pb or Bi, the electronic permittivity was up to 40% off.", "The indices and the reflectance, at normal incidence, hold well below the gap and above the vibrations, and the polarisability is by Clausius and Mossotti's relation. A single permittivity is a mean over directions, and the single index and the reflectance follow from the mean electronic permittivity. The principal indices are listed lowest first, and the birefringence is their spread.", "Tensors have x along a and y in the plane of a and b, and a Born tensor is that of the atom at its site's listed position, with a row for each direction of the field.", "The listed frequencies are harmonic, at Γ and transverse, with each degenerate set given once. Stability away from Γ wasn't calculated.", "The static permittivity is for a cell that keeps its shape, so it leaves out any part from a piezoelectric strain.", "The values leave out spin–orbit coupling.", "The remaining notes are on the crystal's structure and ground state.", "r²SCAN puts Cu's and Ag's filled d levels too high, so such a compound's gap is typically 0.6 to 1.1 eV too narrow, and can close."], "caution": "Some of these results are doubtful; see the notes after them.", "structure": {"cell": {"a": 5.837, "c": 11.056}, "sites": [["Ag", "2a", 0, 0, 0], ["Hg", "4d", 0, 0.5, 0.25], ["Al", "2b", 0, 0, 0.5], ["S", "8i", 0.2283, 0.2283, 0.3865]], "relaxed_in": "r²SCAN", "starting_structure": "a calculated one, made by putting other elements into a structure from the Materials Project or the Crystallography Open Database and relaxing it with the learned potential PET-OMat"}, "values": {"static_permittivity": 16.0, "electronic_permittivity": 6.97, "ionic_permittivity": 8.99, "refractive_index": 2.64, "principal_refractive_indices": [2.619, 2.65, 2.65], "birefringence": 0.031, "reflectance_below_the_gap": 0.203, "electronic_polarisability_Å3_per_formula_unit": 29.9, "static_permittivity_tensor": [[17.8, 0, 0], [0, 17.8, 0], [0, 0, 12.3]], "electronic_permittivity_tensor": [[7.02, 0, 0], [0, 7.02, 0], [0, 0, 6.86]], "born_charges_e": [{"site": "Ag", "mean": 1.16, "tensor": [[1.21, 0, 0], [0, 1.21, 0], [0, 0, 1.05]]}, {"site": "Hg", "mean": 2.7, "tensor": [[2.76, -0.04, 0], [0.04, 2.76, 0], [0, 0, 2.57]]}, {"site": "Al", "mean": 2.61, "tensor": [[2.47, 0, 0], [0, 2.47, 0], [0, 0, 2.9]]}, {"site": "S", "mean": -2.29, "tensor": [[-2.3, 0.16, 0.51], [0.16, -2.3, 0.51], [0.52, 0.52, -2.28]]}], "infrared_active_frequencies_cm-1": [25, 56, 58, 130, 150, 225, 233, 256, 405, 423], "permittivity_that_each_adds": [2.4, 1.25, 0.03, 2.29, 1.24, 0.17, 0.14, 0.65, 0.36, 0.46], "other_optical_frequencies_cm-1": [26, 247, 262, 289, 343], "highest_polar_longitudinal_frequency_cm-1": 446}, "ground_state": {"method": "r²SCAN", "program": "dft", "energy_above_hull_meV_per_atom": 22, "magnetic_order": "none"}, "notes_on_the_results": {"notes": ["The least direct gap is only 0.91 eV in r²SCAN, whose gaps are usually too narrow, so the electronic permittivity and the figures that follow from it may be too large. In our tests r²SCAN's ε∞ was 7% above measurement in GaAs, but 29% in Cu₂O, whose band edge has d states.", "Of the 8.99 that the ions add to the mean permittivity, 2.40 comes from the vibration at 25 cm⁻¹ (kinetic energy 49% Ag, 37% Hg and 12% S), 2.29 from that at 130 cm⁻¹ (45% S, 28% Ag, 15% Al and 12% Hg) and 1.25 from that at 56 cm⁻¹ (82% Hg). The polar vibrations' mean frequency, weighted by what each adds and taken over inverse squares, is 45 cm⁻¹.", "The lowest optical vibration's kinetic energy is 49% Ag, 37% Hg and 12% S, and the highest one's 60% Al and 40% S."], "on_the_method": {"known_error": "In our tests against measurements, in r²SCAN, electronic permittivities over 5, in transition metals' compounds, were typically 16% too high (12 crystals), and static ones under 20 in those compounds were 13% off (10, mostly measured at room temperature)."}}, "run_times": {"this_property": ["r²SCAN DFPT Γ-point phonons, permittivity and Born charges with their ground state (8 atoms, 147 k-points, 8×8×8 k-mesh for the density and further k-points of its own for the field's response): 38 s on 16 vCPUs (AMD EPYC).", "r²SCAN DFPT Γ-point phonons with their ground state (8 atoms, 432 k-points): 45 s on 16 vCPUs (AMD EPYC).", "Together these used 22 vCPU-minutes."]}}